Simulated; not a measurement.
{"formula": "CsNaCoCl4", "space_group": "P2_1/m", "property": "refractive index and optical absorption", "method": {"name": "r²SCAN+U+rVV10 by independent particles, moved to HSE06's gap, without excitons, local fields, phonons or spin–orbit coupling", "program": "dft", "known_error": "We have no test on magnets, and in our tests on 54 other crystals with direct gaps over 1.2 eV, it missed the refractive index measured below the gap by 3% on average."}, "notes": ["In a magnet one shift for all transitions is crude, and those within an ion's own shell, which colour many such crystals, are missing.", "The onsets share the error of HSE06's gap. In our tests on 44 magnetic insulators of 3d metals, HSE06 missed the measured gap, mostly an edge of absorption, by 0.7 eV on average, and was usually too wide.", "The remaining notes are on the crystal's structure and ground state.", "In our tests on five chlorides and bromides, the gap in r²SCAN with a U was up to 1.5 eV too narrow.", "r²SCAN+U+rVV10 can choose the wrong magnetic order, or give one to a crystal that really has none."], "values": {"refractive_index_at_long_wavelengths": 1.65, "electronic_permittivity": 2.72, "refractive_index_at_589_nm": 1.67, "refractive_index_at_589_nm_by_polarisation": {"along b": 1.66, "at 9° from a": 1.67, "nearly perpendicular to the ab plane": 1.68}, "birefringence_at_long_wavelengths": 0.018, "birefringence_at_589_nm": 0.019, "abbe_number": 42, "onset_of_direct_absorption_at_1_per_μm_eV": 4.74, "onset_above_band_gap_eV": 0.03, "onset_of_direct_absorption_at_10_per_μm_eV": 5.68, "direct_absorption_at_589_nm_per_μm": 0, "efficiency_of_an_ideal_solar_cell_0.5_μm_thick_by_direct_absorption_percent": 0.0}, "structure": {"cell": {"a": 6.514, "b": 6.978, "c": 9.195, "beta": 109.31}, "sites": [["Cs", "2e", 0.2441, 0.25, 0.4373], ["Na", "2e", 0.2865, 0.25, 0.9537], ["Co", "2e", 0.7137, 0.25, 0.8283], ["Cl", "2e", 0.8883, 0.25, 0.651], ["Cl", "2e", 0.9527, 0.25, 0.0686], ["Cl", "4f", 0.48, -0.0022, 0.7906]], "relaxed_in": "r²SCAN+U+rVV10 (U = 2.3 eV on Co)", "starting_structure": "a calculated one from the Alexandria database"}, "ground_state": {"method": "r²SCAN+U+rVV10", "program": "dft", "energy_above_hull_meV_per_atom": 50, "magnetic_order": "antiferromagnetic"}, "notes_on_the_results": {"notes": ["Every transition is moved up by 1.03 eV, which makes the least direct gap 4.71 eV, as in HSE06. That is also its band gap.", "The transition across r²SCAN+U+rVV10's least direct gap is forbidden or nearly so: its Kane energy 2|p|²/m is under 0.01 eV. The first transition at that point whose mean Kane energy is 1 eV or more lies 2.71 eV higher.", "The polarisations' onsets lie close together: their spread, from where one reaches 1 per μm to where all do, is 0.07 eV.", "Up to 12 eV, the mean ε₂, smoothed by 0.1 eV, has 5 peaks, of which the lowest in energy and the most prominent are 0.49 at 4.9 eV, 0.87 at 5.9 eV, 0.98 at 7.1 eV and 2.2 at 8.1 eV."]}, "run_times": {"this_property": ["HSE06 single point with band energies (28 atoms, 9 k-points, bands at 8 k-points, spin-polarised): 82 s on 32 vCPUs (Intel Xeon).", "r²SCAN+U+rVV10 single point with independent-particle optics (28 atoms, 60 k-points, 286 bands, k·p interpolation between the k-points, spin-polarised): 5.0 min on 16 vCPUs (Intel Xeon).", "r²SCAN+U+rVV10 single point with independent-particle optics (28 atoms, 60 k-points, 1 k-point for the optics, 88 empty bands, spin-polarised): 2.8 min on 16 vCPUs (Intel Xeon).", "Together these used 2.8 vCPU-hours."]}}